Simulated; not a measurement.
{"formula": "CaFe2(P2O7)2", "space_group": "P-1", "property": "refractive index and optical absorption", "method": {"name": "r²SCAN+U by independent particles, moved to HSE06's gap, without excitons, local fields, phonons or spin–orbit coupling", "program": "dft", "known_error": "We have no test on magnets, and in our tests on 54 other crystals with direct gaps over 1.2 eV, it missed the refractive index measured below the gap by 3% on average."}, "notes": ["In a magnet one shift for all transitions is crude, and those within an ion's own shell, which colour many such crystals, are missing.", "The onsets share the error of HSE06's gap. In our tests on 44 magnetic insulators of 3d metals, HSE06 missed the measured gap, mostly an edge of absorption, by 0.7 eV on average, and was usually too wide.", "Coordinates of k are in the reciprocal axes of the conventional cell.", "The remaining notes are on the crystal's structure and ground state.", "In our tests on oxides, the gap in r²SCAN with a U missed measured ones by 0.5 eV on average, and was about as often too wide as too narrow.", "r²SCAN+U can choose the wrong magnetic order, or give one to a crystal that really has none."], "values": {"refractive_index_at_long_wavelengths": 1.73, "electronic_permittivity": 3.0, "refractive_index_at_589_nm": 1.77, "refractive_index_at_589_nm_by_polarisation": {"at 42° from c": 1.74, "at 38° from b": 1.75, "at 48° from c": 1.81}, "birefringence_at_long_wavelengths": 0.059, "birefringence_at_589_nm": 0.071, "abbe_number": 27, "onset_of_direct_absorption_at_1_per_μm_eV": 4.09, "onset_above_band_gap_eV": 0.29, "onset_of_direct_absorption_at_10_per_μm_eV": 4.16, "direct_absorption_at_589_nm_per_μm": 0, "efficiency_of_an_ideal_solar_cell_0.5_μm_thick_by_direct_absorption_percent": 0.0}, "structure": {"cell": {"a": 4.794, "b": 7.06, "c": 7.817, "alpha": 89.41, "beta": 88.05, "gamma": 72.41}, "sites": [["Ca", "1a", 0, 0, 0], ["Fe", "1b", 0, 0, 0.5], ["Fe", "1e", 0.5, 0.5, 0], ["P", "2i", 0.0408, 0.3802, 0.2452], ["P", "2i", 0.3852, 0.2189, 0.7112], ["O", "2i", 0.0912, 0.2039, 0.3612], ["O", "2i", 0.1014, 0.6604, 0.9191], ["O", "2i", 0.1842, 0.0863, 0.7224], ["O", "2i", 0.1885, 0.438, 0.6615], ["O", "2i", 0.3188, 0.4331, 0.2076], ["O", "2i", 0.385, 0.8276, 0.4295], ["O", "2i", 0.5071, 0.2289, 0.8902]], "relaxed_in": "r²SCAN+U (U = 2.5 eV on Fe)", "starting_structure": "a guess, made by putting other elements into another crystal's structure, and relaxing or resizing it with learned potentials"}, "ground_state": {"method": "r²SCAN+U", "program": "dft", "energy_above_hull_meV_per_atom": 0, "magnetic_order": "ferrimagnetic"}, "notes_on_the_results": {"notes": ["Every transition is moved up by 1.10 eV, which makes the least direct gap 3.90 eV, as in HSE06. The band gap in HSE06 is 3.80 eV, and without a phonon or the flip of a spin nothing is absorbed between the two.", "The transition across r²SCAN+U's least direct gap, at the zone-boundary point k = (0.5, 0.5, 0.5), is weak: its Kane energy 2|p|²/m is 0.03 eV, as a mean over polarisations. No transition at that point up to 3.0 eV higher has a mean Kane energy of 1 eV.", "Some polarisation reaches 1 per μm at 3.94 eV, and at 4.13 eV all of them do, a spread of 0.18 eV. The first polarisation lies at 31° from a and the last at 36° from a, 60° apart. In between, the strongest absorption falls back to 0.83 per μm, at 4.03 eV.", "Up to 11 eV, the mean ε₂, smoothed, has peaks of 2.0 at 4.7 eV and 1.4 at 5.6 eV.", "The remaining notes are on the crystal's structure and ground state.", "Its opposed Fe moments are equal, as in an antiferromagnet, and it counts as ferrimagnetic only because no symmetry relates their sites."]}, "run_times": {"this_property": ["HSE06 single point with band energies (21 atoms, 30 k-points, bands at 8 k-points, spin-polarised): 59 s on 16 vCPUs (AMD EPYC).", "r²SCAN+U single point with independent-particle optics, 2 runs (21 atoms, 160 k-points, spin-polarised): 60 s (1 k-point for the optics, 47 empty bands) and 8.7 min (73 empty bands) on 16 vCPUs (AMD EPYC).", "Together these used 2.9 vCPU-hours."]}}